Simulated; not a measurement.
{"formula": "Na2Ta4O11", "space_group": "R-3c", "property": "point defect", "of": {"defect": "Gd on Na's site"}, "method": {"name": "r²SCAN supercell at one k-point, searched from several starting structures in PBEsol, corrected for its size, and set against HSE06's band edges, with the 4f electrons of Gd held in the core, as many as Gd³⁺ has", "program": "VASP 6.6.1, with our DFT code for the band edges and the permittivity, and pydefect 0.10.1 for the correction", "known_error": "This sort of defect wasn't checked systematically, but donors' levels deeper than 0.1 eV were 0.4 eV from measured ones on average, and anion vacancies' 0.6 eV; any level at which the 4f shell of Gd gains or loses an electron is missing, and so is any charge that needs one; formation energies were 0.5 eV off for Schottky and Frenkel pairs, nearly all in halides, and a like calculation of neutral oxygen vacancies was 0.8 eV off."}, "notes": ["Charges from +2 to 0 were calculated, in a supercell of 102 atoms whose images lie 10.8 Å apart. There, at one mean-value k-point, away from Γ, VASP relaxed ten defect structures with PBEsol, and then, with r²SCAN, the best at each charge that the defect held. A relaxation stops, often at its first step in the second functional, once it is predicted to gain under 4 meV more in the first or 8 meV in the second, and that gain is counted. One that runs out of steps may have up to 50 meV left. The size correction (after Kumagai and Oba) uses a static permittivity of 43 to 75 by axis.", "The 4f electrons of Gd are held in the core, so any band edge, level or trapping that they would bring is left out.", "Only the nearest neighbours are listed, so longer bonds may be left out. In such a compound of Ta, HSE06's gap may be too wide as well as too narrow, and the levels' depths err with it. The edges' error also passes into the formation energies of charged states, and of those with a shallow or localised carrier.", "The remaining notes are on the crystal's structure and ground state.", "In a wide-gap oxide of Ti, V, Nb, Ta, Mo or W, the gap in r²SCAN is typically 0 to 15% below the measured edge of absorption, by our tests.", "With spin–orbit coupling a gap in r²SCAN is usually too narrow, so it needn't be nearer the real one than the gap without."], "caution": "Some of these results are doubtful; see the notes after them.", "structure": {"cell": {"a": 6.212, "c": 36.685}, "sites": [["Na", "12c", 0, 0, 0.1655], ["Ta", "6b", 0, 0, 0], ["Ta", "18e", 0.3633, 0, 0.25], ["O", "12c", 0, 0, 0.0939], ["O", "18e", 0.752, 0, 0.25], ["O", "36f", 0.0319, 0.2775, 0.5307]], "relaxed_in": "r²SCAN", "starting_structure": "a measured one from the Crystallography Open Database"}, "values": {"host_band_gap_eV": 5.01, "stable_charges": [2, 1], "further_charges_may_be_stable": true, "transition_levels": [{"charges": "+2/+1", "above_valence_band_eV": null, "below_conduction_band_eV": null}], "formation_energy_with_fermi_level_at_valence_band_top_eV": {"+2": -7.85, "+1": null}, "formation_energy_with_fermi_level_in_mid_gap_eV": -2.84, "growth_for_these_energies": {"favours_the_defect": "most", "chemical_potentials_from_elements_at_0_K_eV": {"Gd": -4.05, "Na": -1.65}, "in_equilibrium_with": ["solid GdTaO₄ from the Materials Project", "solid GdTa₃O₉ from the Materials Project", "solid NaTa₃O₆ from our own calculations"]}, "unpaired_electrons_outside_4f_shells": {"+2": 0, "+1": 1}}, "ground_state": {"method": "r²SCAN", "program": "our DFT code", "energy_above_hull_meV_per_atom": 0, "magnetic_order": "none"}, "notes_on_the_results": {"notes": ["Aligned by the mean electrostatic potential, HSE06's valence-band top lies 0.71 eV below r²SCAN's, and its conduction-band bottom 0.31 eV above r²SCAN's, whose gap is 3.99 eV with the supercell's settings. These values leave out spin–orbit coupling, which narrows the ground state's gap by 0.13 eV. Unless it is said below, a deep level stays put while those edges move, so its depth changes by that edge's shift.", "It isn't known whether the defect can turn negative.", "At a charge of +2, it has 7 O at 2.32 to 2.52 Å, where Na had 7 O at 2.45 to 2.72 Å. At a charge of +1 the defect has the localised electron. 45% of its orbital is on one Ta, with 18% in all on two more Ta nearby. The first Ta's 7 bonds to O, of 1.95 to 2.40 Å, change by between −0.01 and +0.07 Å.", "The following capture's numbers are only for information, and aren't settled, since the energy of one of its two charges isn't. At a charge of +1 the defect can capture a hole from the valence-band top, which frees 4.62 eV. The atoms then move, by 1.5 amu^½ Å in mass-weighted distance, and give 0.56 eV to phonons, so the emission peaks at 4.06 eV. Of that relaxation, 0.30 eV is the correction for the cell's size, mostly for the ions' polarisation beyond it. The motion and its forces are only those within the cell. By the forces that set off that motion, the phonons' mean energy is 81 meV, and so the Huang–Rhys factor is 6.9. That makes the band 0.50 eV wide at half its height in the cold, and 0.52 eV at 300 K. The two states' parabolas cross 7.4 eV up, which is the classical barrier to capture without light. Any error in HSE06's gap passes into these energies.", "At a charge of +1 the electron is loosely trapped. In our tests such ones came out up to 1.1 eV deeper than in HSE06, so that charge's energy and levels aren't settled. Whether a charge more negative than +1 is stable isn't known, since that turns on an energy that this method can't give.", "These numbers aren't settled, and are only for information. With the Fermi level at the valence-band top, the formation energy came out at −3.24 eV at a charge of +1 and 1.76 eV or less at 0. A bound isn't a run's energy, but that of the next charge with a weakly bound carrier added. A localised carrier's energy is from an orbital of the distorted cell without it, and moves with its band edge from r²SCAN to HSE06. Counted from the valence-band top, the runs put the level (+2/+1) at 4.62 eV.", "O₂ is taken as no richer than at 1000 K and 1 bar, and all else is at 0 K. With the Fermi level less than 3.93 eV above the valence-band top its energy is below zero, so it would form until it had pushed the Fermi level back.", "The remaining notes are on the crystal's structure and ground state.", "The ground state's band edges weren't searched for again with spin–orbit coupling, so its gap with that may be too wide."]}, "run_times": {"this_property": ["Our DFT code, r²SCAN single point (34 atoms, 32 k-points): 26 s on 4 vCPUs (Intel Xeon).", "Our DFT code, HSE06 single point (34 atoms, 16 k-points): 34 s on 16 vCPUs (AMD EPYC).", "Our DFT code, r²SCAN single point with band energies (34 atoms, 50 k-points, bands at 4 k-points): 13 s on 4 vCPUs (AMD EPYC).", "Our DFT code, r²SCAN DFPT Γ-point phonons, permittivity and Born charges with their ground state (34 atoms, 32 k-points, further k-points of its own for the field's response): 93 s on 16 vCPUs (AMD EPYC).", "pydefect, finite-size charge corrections, 13 runs: 2 to 7 s each on 4 vCPUs, summing to 34 s.", "Its runs, timed or not, include those on the perfect crystal, and any on an element, but not those behind its hull of competing phases."]}}